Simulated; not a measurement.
{"formula": "Cs3KZn2Cl8", "space_group": "P-3m1", "property": "refractive index and optical absorption", "method": {"name": "r²SCAN+rVV10 by independent particles, moved to HSE06's gap, without excitons, local fields, phonons or spin–orbit coupling", "program": "dft", "known_error": "In our tests on 54 crystals with direct gaps over 1.2 eV, it missed the refractive index measured below the gap by 3% on average, while Abbe numbers were about a quarter too high, and absorption near the edge was often only half the measured."}, "notes": ["The onsets rest on HSE06's gap, which is too narrow in such halides, and leave out excitons, which lower a real edge and so take back part of that error. In our tests on five, that gap lay from 1.5 eV under the measured edge of absorption to 0.3 above it.", "The remaining notes are on the crystal's structure and ground state.", "The gap of a halide in r²SCAN+rVV10 is typically 25 to 35% too narrow, by our tests."], "structure": {"cell": {"a": 7.4, "c": 9.597}, "sites": [["Cs", "1a", 0, 0, 0], ["Cs", "2d", "1/3", "2/3", 0.3731], ["K", "1b", 0, 0, 0.5], ["Zn", "2d", "1/3", "2/3", 0.8012], ["Cl", "2d", "1/3", "2/3", 0.0301], ["Cl", "6i", 0.1725, 0.8275, 0.7004]], "relaxed_in": "r²SCAN+rVV10", "starting_structure": "a calculated one from the Alexandria database"}, "values": {"refractive_index_at_long_wavelengths": 1.62, "electronic_permittivity": 2.63, "refractive_index_at_589_nm": 1.64, "refractive_index_at_589_nm_by_polarisation": {"across c": 1.63, "along c": 1.66}, "birefringence_at_long_wavelengths": 0.03, "birefringence_at_589_nm": 0.032, "abbe_number": 48, "onset_of_direct_absorption_at_1_per_μm_eV": 6.2, "onset_above_band_gap_eV": 0.03, "onset_of_direct_absorption_at_10_per_μm_eV": 7.02, "direct_absorption_at_589_nm_per_μm": 0, "efficiency_of_an_ideal_solar_cell_0.5_μm_thick_by_direct_absorption_percent": 0.0}, "ground_state": {"method": "r²SCAN+rVV10", "program": "dft", "energy_above_hull_meV_per_atom": 33, "magnetic_order": "none"}, "notes_on_the_results": {"notes": ["Every transition is moved up by 0.83 eV, which makes the least direct gap 6.16 eV, as in HSE06. That is also its band gap.", "The transition across r²SCAN+rVV10's least direct gap, at Γ, is allowed: its Kane energy 2|p|²/m is 3.48 eV, as a mean over polarisations (5.2 across c and 0.00 along c). That is summed over the 2 transitions within about 0.03 eV of the lowest.", "Some polarisation reaches 1 per μm at 6.18 eV, and at 6.49 eV all of them do, a spread of 0.31 eV. By axis, it is first reached at 6.18 eV across c and 6.49 eV along c.", "Up to 13 eV, the mean ε₂, smoothed by 0.1 eV, has peaks of 3.8 at 9.1 eV, 3.5 at 9.8 eV and 3.2 at 10.9 eV."]}, "run_times": {"this_property": ["HSE06 single point with band energies (14 atoms, 18 k-points, bands at 2 k-points): 26 s on 16 vCPUs (Intel Xeon).", "r²SCAN+rVV10 single point with independent-particle optics (14 atoms, 36 k-points, 137 bands, k·p interpolation between the k-points): 70 s on 4 vCPUs (Intel Xeon).", "r²SCAN+rVV10 single point with independent-particle optics (14 atoms, 36 k-points, 1 k-point for the optics, 43 empty bands): 53 s on 4 vCPUs (Intel Xeon).", "Together these used 15 vCPU-minutes."]}}